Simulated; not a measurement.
{"formula": "C14H12MnNO3", "space_group": "P-1", "property": "Bader charges", "method": {"name": "r²SCAN+rVV10, with Bader's analysis of the density", "program": "our DFT code", "known_error": "In our tests on over 100 crystals, our DFT code's and VASP's mean charges of an element differed by 0.01 e in the median, and by about 0.3 e at most, in perchlorates, where our DFT code's match a calculation with all the electrons."}, "notes": ["Sites are numbered by element in the order of the structure's list, and are given only where an element's atoms differ by 0.05 e or more.", "A Bader charge is not an oxidation state: in a salt it's usually smaller, and in an alloy it also counts how the atoms share the space.", "Our own script averages the atoms' charges, and gives any maximum of the density on a bond between two like atoms of a non-metal or metalloid to those atoms.", "The remaining notes are on the crystal's structure and ground state.", "In a crystal of molecules, the gap in r²SCAN+rVV10 was typically 35 to 45% narrower than by G₀W₀ in our tests."], "values": {"mean_charges_e": {"N": -1.25, "H": 0.06, "Mn": 1.03, "C": 0.23, "O": -1.23}, "charges_of_unlike_sites_e": {"H1": 0.09, "H2": 0.09, "H3": 0.02, "H4": 0.02, "H5": 0.06, "H6": 0.07, "H7": 0.05, "H8": 0.04, "H9": 0.07, "H10": 0.06, "H11": 0.06, "H12": 0.06, "C1": -0.17, "C2": -0.16, "C3": 0.46, "C4": -0.11, "C5": -0.12, "C6": -0.03, "C7": -0.01, "C8": 0.35, "C9": 0.34, "C10": 0.89, "C11": -0.02, "C12": -0.01, "C13": 0.92, "C14": 0.91}, "mean_basin_volumes_Å3": {"N": 10.9, "H": 6.6, "Mn": 9.0, "C": 9.9, "O": 19.7}}, "structure": {"cell": {"a": 6.826, "b": 7.001, "c": 13.076, "alpha": 80.15, "beta": 81.41, "gamma": 89.2}, "sites": [["N", "2i", 0.2221, 0.2237, 0.1569], ["H", "2i", 0.0156, 0.059, 0.3618], ["H", "2i", 0.0653, 0.6085, 0.143], ["H", "2i", 0.096, 0.9595, 0.1391], ["H", "2i", 0.1331, 0.3281, 0.0088], ["H", "2i", 0.1621, 0.1607, 0.7113], ["H", "2i", 0.214, 0.7918, 0.4603], ["H", "2i", 0.2286, 0.9462, 0.2477], ["H", "2i", 0.3069, 0.4766, 0.0487], ["H", "2i", 0.3233, 0.1816, 0.5279], ["H", "2i", 0.3478, 0.491, 0.4043], ["H", "2i", 0.3584, 0.9726, 0.1191], ["H", "2i", 0.3837, 0.256, 0.0075], ["Mn", "2i", 0.2403, 0.6775, 0.7547], ["C", "2i", 0.0023, 0.7917, 0.6727], ["C", "2i", 0.0233, 0.4996, 0.2116], ["C", "2i", 0.0931, 0.3039, 0.2268], ["C", "2i", 0.0837, 0.4658, 0.6901], ["C", "2i", 0.0999, 0.6467, 0.6182], ["C", "2i", 0.1694, 0.2969, 0.6569], ["C", "2i", 0.1998, 0.6554, 0.5144], ["C", "2i", 0.2253, 0.014, 0.1667], ["C", "2i", 0.2626, 0.3273, 0.0498], ["C", "2i", 0.2441, 0.7852, 0.8668], ["C", "2i", 0.2591, 0.3095, 0.5551], ["C", "2i", 0.2738, 0.4878, 0.484], ["C", "2i", 0.4134, 0.4987, 0.7933], ["C", "2i", 0.4283, 0.8377, 0.6809], ["O", "2i", 0.2498, 0.8553, 0.9406], ["O", "2i", 0.4492, 0.0573, 0.3674], ["O", "2i", 0.4744, 0.6211, 0.1849]], "relaxed_in": "r²SCAN+rVV10", "starting_structure": "a measured one from the Crystallography Open Database"}, "ground_state": {"method": "r²SCAN+rVV10", "program": "our DFT code", "energy_above_hull_meV_per_atom": 242, "magnetic_order": "none"}, "notes_on_the_results": {"notes": ["The basins leave out 2% of the cell, where the density is under 0.001 electrons per bohr³.", "The remaining notes are on the crystal's structure and ground state.", "Its volume ends 5% smaller than in the measured structure from which it began. The calculation leaves out thermal and zero-point expansion."]}, "run_times": {"this_property": ["Our DFT code, r²SCAN+rVV10 single point with Bader charges (62 atoms, 80 k-points): 85 s on 16 vCPUs (Intel Xeon)."]}}